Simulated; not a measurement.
{"formula": "GaN", "crystal": "GaN", "space_group": "P6_3mc", "property": "how much a point defect lowers the lattice thermal conductivity", "of": {"defect": "Mn on Ga's site", "site": "2b (0.3333, 0.6667, 0)", "charge": 2, "unpaired_electrons": 2, "guest's_distance_from_that_site_in_r²SCAN_Å": 0.01, "masses_amu": {"Mn": 54.9, "Ga": 69.7}, "1e20_per_cm3_as_percent_of_the_atoms": 0.11}, "series": ["Defects on Ga's site in GaN, at a charge of +2, as scatterers of heat", "Mn on Ga's site in GaN, at each charge, as a scatterer of heat", "Mn on Ga's site in different crystals, at a charge of +2, as a scatterer of heat"], "method": {"programs": "VASP 6.6.1 for the forces, phono3py 4.13 for three-phonon scattering and the Boltzmann equation, FourPhonon 1.3 for four-phonon scattering, and our own scripts for the sum over the three lowest branches, isotope scattering (by Tamura's formula), relaxations, force constants and T-matrix", "steps": ["The defect's spin and starting structure were taken from a separate search of ours in VASP, among several structures. By that search's energies in r²SCAN, set against HSE06's band edges, this is its stable charge for Fermi levels from 0 to 0.92 eV above the valence-band top, in a gap of 3.21 eV.", "It was relaxed in r²SCAN in supercells of 72 and 192 sites, and from r²SCAN's structure in HSE06 and in PBEsol in 72, each at that method's own lattice constants, in a uniform background charge, with its spin held. Since one k-point can distort a defect in the small supercell, r²SCAN relaxed it there with 3 symmetric ones, and the force that one alone then leaves was taken out of the other two methods' relaxations. Its distances and stretching constants are given for the large supercell in r²SCAN, and for the small one in the other two. ", "In each of those, force constants were calculated for the guest and its first neighbours, and for any far-moved or spin-bearing atoms and their neighbours, by moves of ±0.02 Å, with symmetry used for equivalent atoms. In r²SCAN's small supercell that was done for the nearest 18 atoms, out to about the second neighbours, and every method takes the outer ones' part from there. HSE06 and PBEsol take the change from the small supercell to the large one from r²SCAN. Further out, to about 9 Å, the change in the force constants comes from the defect's strain and the pure crystal's third-order constants.", "Each phonon's rate of scattering is the T-matrix's, which holds to all orders for one defect in an endless crystal (after Mingo and others, 2010). It's averaged over the defect's orientations, multiplied by the concentration, and added to the phonon's other rates. A rate that is given for a frequency is a weighted mean over the phonons within about 12% of it, each scaled to it as the fourth power (or within about 20% and as the square, for the pure crystal's). So near a sharp resonance it can be far from the rate at that very frequency. Mass and bonds interfere, so their separate parts don't add up to the whole. A resonance here is a frequency at which one scattering channel's phase shift rises through an odd multiple of π/2, where that channel scatters as strongly as it can. It may be sharp or very broad, and is counted only if the shift goes on by at least 0.1π before it falls back. The shifts are found with the crystal's spectrum smoothed over about 0.2% of its highest frequency, so a resonance that needs a sharper feature of that spectrum, such as a flat band's edge, isn't counted. In 200 tests on coarser grids of frequencies and wavevectors, 96% gave the same result within 3%. In the others the lowest resonance moved by up to 60%, or was found on only one grid.", "The pure crystal was relaxed in each method, at 0 K and with no thermal expansion. HSE06's was relaxed in r²SCAN with the hybrid's change in the forces and stress added, as found in a supercell of 72 atoms.", "Its harmonic force constants come from moving each atom by ±0.02 Å, in r²SCAN in a supercell of 192 atoms. HSE06's and PBEsol's are those, plus the method's own difference from r²SCAN in 72 atoms. Each supercell has one k-point, away from Γ, and a cutoff of 420 eV. The dipoles' long-range part has VASP's Born charges in PBEsol, and the electronic permittivity in r²SCAN from our DFT code. It's multiplied by 1.05 in HSE06 and 0.91 in PBEsol, as fitted to their distant force constants.", "Its third- and fourth-order constants were fitted to the forces in small, randomly shaken supercells, in r²SCAN and in PBEsol. HSE06 has no fit of its own. It takes r²SCAN's, with the third order multiplied by 0.99, the ratio of the two methods' cubic forces in one shaken supercell.", "The conductivity is the lattice's alone, with three-phonon, four-phonon and natural isotope scattering, and is a mean over directions unless one is named. Relaxation times were summed over a mesh of 10,935 wavevectors, except in the three lowest branches, which our own script summed over 6,000 distinct ones that crowd towards Γ. There the three- and four-phonon rates are interpolated, with the three-phonon ones near Γ calculated on meshes two and four times as fine. For longer waves than were calculated, both are taken to fall as the square of the frequency. What the full solution of the Boltzmann equation adds to the relaxation times' result was taken from a mesh of 2,025 wavevectors, and the tunnelling between branches was added."], "known_error": "This method missed our pass mark against measurements at 300 K. For 11 impurities that give few free carriers, r²SCAN's added thermal resistivity is typically off by a factor of 1.6, either way, where the mark was 1.5. The worst three are off by 2.5 to 3, and the conductivity itself typically by 22%. Of 21 pairs of their samples that differ clearly, 15 are in the right order. A twelfth impurity gave no result. It's much worse for dopants that give free carriers. For five in Si, 3C-SiC and GaN, the measured added resistivity is typically four times r²SCAN's, and can be far more, probably because the carriers' own scattering is left out. So these values aren't those of a crystal with that many free carriers. The change in the force constants is cut off beyond the nearest atoms, in every method alike. Against r²SCAN's own forces for a frozen sound wave, on ten dopants, that put the bonds' part of the scattering off by about 10% in the middle of the acoustic band, and by a typical factor of 1.5 (2.7 at worst) at the lowest frequencies tested, either way. Against published calculations of 12 defects, r²SCAN's added resistivity is within 40% for nine. For three shallow dopants it's about two to four times smaller than theirs, which we haven't explained."}, "results": {"r²SCAN": {"mean_conductivity_at_300_K_without_free_carriers_W_per_m_K": {"pure": 236, "1e17 per cm³": 236, "1e18 per cm³": 234, "1e19 per cm³": 216, "1e20 per cm³": 153, "1e21 per cm³": 78.8}, "defects_per_cm3_that_lower_it_by": {"a tenth": 1.2e+19, "half": 2.8e+20}, "with_1e20_defects_per_cm3": {"fall_at_300_K_percent": 35, "added_thermal_resistivity_at_300_K_m_K_per_kW": 2.3, "conductivity_at_300_K_with_part_of_the_scattering_W_per_m_K": {"the change of mass alone": 215, "the change of the bonds alone": 157}, "other_conductivities_W_per_m_K": {"across c, at 300 K": {"pure": 234, "with_defects": 154}, "along c, at 300 K": {"pure": 241, "with_defects": 152}, "at 200 K": {"pure": 388, "with_defects": 246}, "at 400 K": {"pure": 169, "with_defects": 113}, "at 600 K": {"pure": 106, "with_defects": 76.2}, "with boundaries that limit free paths to 20 nm, at 300 K": {"pure": 21.3, "with_defects": 17.0}, "with boundaries that limit free paths to 100 nm, at 300 K": {"pure": 61.5, "with_defects": 40.0}, "with boundaries that limit free paths to 1000 nm, at 300 K": {"pure": 147, "with_defects": 85.2}}, "below_which_half_of_the_heat_is_carried_by_relaxation_times_at_300_K": {"frequency_THz": {"pure": 3.5}, "free_path_nm": {"pure": 350}}, "mean_scattering_rates_of_phonons_at_300_K_per_ns": {"1 THz": {"by_the_defects": 0.014, "by_their_mass_alone": 0.002, "by_their_bonds_alone": 0.012, "in_the_pure_crystal": 1.3}, "1.5 THz": {"by_the_defects": 0.085, "by_their_mass_alone": 0.01, "by_their_bonds_alone": 0.073, "in_the_pure_crystal": 2.2}, "2 THz": {"by_the_defects": 0.32, "by_their_mass_alone": 0.034, "by_their_bonds_alone": 0.28, "in_the_pure_crystal": 3.9}, "3 THz": {"by_the_defects": 2.3, "by_their_mass_alone": 0.2, "by_their_bonds_alone": 2.1, "in_the_pure_crystal": 12}, "4 THz": {"by_the_defects": 13, "by_their_mass_alone": 0.96, "by_their_bonds_alone": 13, "in_the_pure_crystal": 30}, "6 THz": {"by_the_defects": 57, "by_their_mass_alone": 7.0, "by_their_bonds_alone": 50, "in_the_pure_crystal": 27}}}, "lowest_resonance": "none up to 8 THz, below which over 90% of the pure crystal's heat is carried", "the_guest's_neighbours": [{"to": "4 N", "distance_Å": 1.82, "stretching_constant_eV_per_Å2": 11.8}], "Ga's_neighbours_in_the_pure_crystal": [{"to": "4 N", "distance_Å": 1.95, "stretching_constant_eV_per_Å2": 8.2}], "principal_stiffnesses_against_moving_that_atom_alone_eV_per_Å2": {"Mn": [26.3, 27.8, 27.8], "Ga in the pure crystal": [18.7, 19.2, 19.2]}}, "HSE06": {"mean_conductivity_at_300_K_without_free_carriers_W_per_m_K": {"pure": 234, "1e17 per cm³": 234, "1e18 per cm³": 232, "1e19 per cm³": 215, "1e20 per cm³": 154, "1e21 per cm³": 79.8}, "defects_per_cm3_that_lower_it_by": {"a tenth": 1.3e+19, "half": 3e+20}, "with_1e20_defects_per_cm3": {"fall_at_300_K_percent": 34, "added_thermal_resistivity_at_300_K_m_K_per_kW": 2.2, "conductivity_at_300_K_with_part_of_the_scattering_W_per_m_K": {"the change of mass alone": 216, "the change of the bonds alone": 157}, "other_conductivities_W_per_m_K": {"across c, at 300 K": {"pure": 235, "with_defects": 156}, "along c, at 300 K": {"pure": 234, "with_defects": 151}, "at 200 K": {"pure": 390, "with_defects": 248}, "at 400 K": {"pure": 167, "with_defects": 114}, "at 600 K": {"pure": 104, "with_defects": 76.0}, "with boundaries that limit free paths to 20 nm, at 300 K": {"pure": 21.5, "with_defects": 17.1}, "with boundaries that limit free paths to 100 nm, at 300 K": {"pure": 60.9, "with_defects": 39.5}, "with boundaries that limit free paths to 1000 nm, at 300 K": {"pure": 144, "with_defects": 84.0}}, "below_which_half_of_the_heat_is_carried_by_relaxation_times_at_300_K": {"frequency_THz": {"pure": 3.4}, "free_path_nm": {"pure": 370}}, "mean_scattering_rates_of_phonons_at_300_K_per_ns": {"1 THz": {"by_the_defects": 0.015, "by_their_mass_alone": 0.0019, "by_their_bonds_alone": 0.013, "in_the_pure_crystal": 1.2}, "1.5 THz": {"by_the_defects": 0.089, "by_their_mass_alone": 0.01, "by_their_bonds_alone": 0.078, "in_the_pure_crystal": 2.1}, "2 THz": {"by_the_defects": 0.33, "by_their_mass_alone": 0.033, "by_their_bonds_alone": 0.29, "in_the_pure_crystal": 3.9}, "3 THz": {"by_the_defects": 2.3, "by_their_mass_alone": 0.19, "by_their_bonds_alone": 2.1, "in_the_pure_crystal": 12}, "4 THz": {"by_the_defects": 12, "by_their_mass_alone": 0.87, "by_their_bonds_alone": 12, "in_the_pure_crystal": 30}, "6 THz": {"by_the_defects": 59, "by_their_mass_alone": 6.8, "by_their_bonds_alone": 53, "in_the_pure_crystal": 29}}}, "lowest_resonance": "none up to 8 THz, below which over 90% of the pure crystal's heat is carried", "the_guest's_neighbours": [{"to": "4 N", "distance_Å": 1.81, "stretching_constant_eV_per_Å2": 10.8}], "Ga's_neighbours_in_the_pure_crystal": [{"to": "3 N", "distance_Å": 1.94, "stretching_constant_eV_per_Å2": 8.1}, {"to": "1 N", "distance_Å": 1.95, "stretching_constant_eV_per_Å2": 7.6}], "principal_stiffnesses_against_moving_that_atom_alone_eV_per_Å2": {"Mn": [25.7, 27.1, 27.1], "Ga in the pure crystal": [18.4, 19.4, 19.4]}}, "PBEsol": {"mean_conductivity_at_300_K_without_free_carriers_W_per_m_K": {"pure": 221, "1e17 per cm³": 221, "1e18 per cm³": 219, "1e19 per cm³": 203, "1e20 per cm³": 144, "1e21 per cm³": 72.6}, "defects_per_cm3_that_lower_it_by": {"a tenth": 1.3e+19, "half": 2.8e+20}, "with_1e20_defects_per_cm3": {"fall_at_300_K_percent": 35, "added_thermal_resistivity_at_300_K_m_K_per_kW": 2.4, "conductivity_at_300_K_with_part_of_the_scattering_W_per_m_K": {"the change of mass alone": 202, "the change of the bonds alone": 146}, "other_conductivities_W_per_m_K": {"across c, at 300 K": {"pure": 220, "with_defects": 144}, "along c, at 300 K": {"pure": 223, "with_defects": 143}, "at 200 K": {"pure": 367, "with_defects": 231}, "at 400 K": {"pure": 157, "with_defects": 106}, "at 600 K": {"pure": 97.0, "with_defects": 71.0}, "with boundaries that limit free paths to 20 nm, at 300 K": {"pure": 20.6, "with_defects": 16.5}, "with boundaries that limit free paths to 100 nm, at 300 K": {"pure": 58.6, "with_defects": 38.1}, "with boundaries that limit free paths to 1000 nm, at 300 K": {"pure": 138, "with_defects": 80.2}}, "below_which_half_of_the_heat_is_carried_by_relaxation_times_at_300_K": {"frequency_THz": {"pure": 3.4}, "free_path_nm": {"pure": 350}}, "mean_scattering_rates_of_phonons_at_300_K_per_ns": {"1 THz": {"by_the_defects": 0.019, "by_their_mass_alone": 0.0022, "by_their_bonds_alone": 0.017, "in_the_pure_crystal": 1.3}, "1.5 THz": {"by_the_defects": 0.11, "by_their_mass_alone": 0.011, "by_their_bonds_alone": 0.1, "in_the_pure_crystal": 2.4}, "2 THz": {"by_the_defects": 0.43, "by_their_mass_alone": 0.037, "by_their_bonds_alone": 0.38, "in_the_pure_crystal": 4.1}, "3 THz": {"by_the_defects": 3.1, "by_their_mass_alone": 0.22, "by_their_bonds_alone": 2.9, "in_the_pure_crystal": 13}, "4 THz": {"by_the_defects": 19, "by_their_mass_alone": 1.2, "by_their_bonds_alone": 18, "in_the_pure_crystal": 33}, "6 THz": {"by_the_defects": 58, "by_their_mass_alone": 7.1, "by_their_bonds_alone": 50, "in_the_pure_crystal": 29}}}, "lowest_resonance": "none up to 7.8 THz, below which over 90% of the pure crystal's heat is carried", "the_guest's_neighbours": [{"to": "4 N", "distance_Å": 1.81, "stretching_constant_eV_per_Å2": 11.6}], "Ga's_neighbours_in_the_pure_crystal": [{"to": "4 N", "distance_Å": 1.95, "stretching_constant_eV_per_Å2": 7.9}], "principal_stiffnesses_against_moving_that_atom_alone_eV_per_Å2": {"Mn": [25.8, 27.0, 27.0], "Ga in the pure crystal": [17.7, 18.4, 18.4]}}}, "agreement": "At 300 K, 1e20 of these defects per cm³ lower the mean conductivity by 35% in r²SCAN, 34% in HSE06 and 35% in PBEsol. So the methods agree closely on the added resistivity, whose largest value is 1.10 times the smallest. Beside that of the Ga that it replaces, the guest's mean stiffness is 43% higher in r²SCAN, 40% higher in HSE06 and 46% higher in PBEsol. In every method the change of the bonds alone scatters more than that of mass. None of them has a resonance in the range that was searched.", "structure": {"host": {"cell_in_Å": {"r²SCAN": {"a": 3.189, "c": 5.193}, "HSE06": {"a": 3.184, "c": 5.18}, "PBEsol": {"a": 3.181, "c": 5.182}}, "sites_in_r²SCAN": [["Ga", "2b", 0.3333, 0.6667, 0.0], ["N", "2b", 0.3333, 0.6667, 0.3768]], "starting_structure": "a calculated one from the Materials Project"}, "the_guest's_place_in_r²SCAN_as_fractions_of_the_cell": [0.332, 0.666, 0.998], "nearby_atoms_in_r²SCAN_in_Å_from_the_guest_with_x_along_a_and_y_in_the_plane_of_a_and_b": [["Mn", 0.0, 0.0, 0.0], ["N", 0.0, 0.0, 1.82], ["N", 1.5, -0.85, -0.59], ["N", 0.01, 1.72, -0.59], ["N", -1.49, -0.86, -0.59], ["Ga", 1.59, -0.91, -2.63], ["Ga", 0.0, 1.83, -2.63], ["Ga", -1.59, -0.91, -2.63], ["Ga", 1.63, -0.94, 2.61], ["Ga", -1.63, 2.77, 0.03], ["Ga", 0.0, 1.89, 2.61], ["Ga", 1.59, -2.8, 0.03], ["Ga", 3.22, 0.03, 0.03], ["Ga", 1.64, 2.77, 0.03], ["Ga", -3.22, 0.03, 0.03], ["Ga", -1.63, -0.94, 2.61], ["Ga", -1.58, -2.8, 0.03], ["N", 0.0, 0.0, -3.24]]}, "notes": {"on all the methods": ["These values are for this defect alone, spread at random, with no clusters or precipitates. The higher concentrations may be far more than the crystal can dissolve.", "A charged defect comes with free carriers or with other defects that balance its charge, and their own scattering is left out, as is any heat that carriers conduct. For a shallow dopant, the free carriers can scatter more than the dopant does.", "The charge's pull on the ions is included only within the supercell. In 16 tests in r²SCAN, carrying it on to 11 Å by Coulomb's law typically raised the added resistivity by about 10% (from −4 to +21%), so it's probably a little low here, unless other charges screen that pull. The rates at the lowest frequencies typically rose by half, and at most nearly threefold, while some others fell. In 56 more tests it moved the lowest resonance by over 10% in about a tenth, and at most by a factor of two.", "Scattering by the defect's spin, or by its hopping between equivalent distortions, is left out.", "Spin–orbit coupling is left out.", "In r²SCAN, the added resistivity at 1e20 per cm³ changes by 1.5% without the finest mesh of wavevectors, by relaxation times, and by 22% if the second neighbours' own force constants come from the strain alone. So the change in the bonds reaches far, and some of it probably lies beyond the atoms that were moved.", "In the small supercell, one k-point leaves a force of up to 0.17 eV/Å in r²SCAN on the structure that was relaxed with several. So the defect feels its periodic images strongly there, and the other methods' differences from r²SCAN are less sure.", "The pure crystal's own force constants and scattering rates were calculated once beforehand, in 599 core-hours, which the runs below leave out.", "VASP prints its BRMIX warning once in a charged cell's first, rough run, since that starts from neutral atoms' density. That one is harmless."]}, "run_times": ["r²SCAN relaxation in VASP, 3 runs (72 to 192 atoms): 1,094 to 11,111 s each on 32 vCPUs (AMD EPYC, Intel Xeon).", "r²SCAN relaxation in VASP (72 atoms): 1,567 s on 16 vCPUs (AMD EPYC).", "r²SCAN force constants in VASP, 7 runs (72 atoms): 1,049 to 1,817 s each on 16 vCPUs (AMD EPYC, Intel Xeon).", "the change in the force constants, and the supercell's stability, 4 runs: 2 s each on 4 vCPUs (AMD EPYC).", "r²SCAN force constants in VASP, 3 runs (192 atoms): 5,305 to 10,550 s each on 32 vCPUs (AMD EPYC, Intel Xeon).", "the T-matrix, and the Boltzmann equation in phono3py, 3 runs: 181 to 236 s each on 16 vCPUs (AMD EPYC, Intel Xeon).", "the scattering's phase shifts, for any resonances, 3 runs: 59 to 83 s each on 16 vCPUs (Intel Xeon).", "HSE06 relaxation in VASP (72 atoms): 2,270 s on 32 vCPUs (AMD EPYC).", "HSE06 single point, with the orbitals' phases, in VASP (72 atoms): 1,048 s on 32 vCPUs (AMD EPYC).", "HSE06 force constants in VASP, 3 runs (72 atoms): 3,065 to 3,719 s each on 32 vCPUs (AMD EPYC).", "PBEsol relaxation in VASP (72 atoms): 435 s on 16 vCPUs (AMD EPYC).", "PBEsol force constants in VASP (72 atoms): 2,092 s on 16 vCPUs (AMD EPYC)."]}